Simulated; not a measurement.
{"step": "Al(C2H5)* + H* → Al* + C2H6*", "face": "RuAl(100)", "about": "Part of a network of reactions for the thermal atomic layer deposition of RuAl on itself. The slab was cut from the crystal at rev-vdW-DF2's lattice (a = 2.993 Å), and is 8.8 Å thick, with its lowest 57% of atoms held and Al outermost. In rev-vdW-DF2 it had the lowest surface energy of 8 endings of 5 low-index faces that aren't polar, each in its smallest cell, at chemical potentials midway between those of the film's equilibria with its two neighbouring solids. In rev-vdW-DF2's tests of this slab with Cl, CO and an adatom, a finer k-mesh than the energies' moved an energy of adsorption by up to 0.02 eV (0.9%), a wider cell (where the site was the same) by 0.02 eV (0.9%), and more held layers by 0.02 eV (1.2%), where the percentages are of those energies' mean size.", "method": "Plane-wave PAW DFT in our DFT code. rev-vdW-DF2 made the structures and vibrations, from starts that learned potentials proposed, and r²SCAN+rVV10, optB88-vdW and RPBE are single points on those structures. optB88-vdW is close kin to rev-vdW-DF2, so their agreement shows little, and RPBE has no dispersion, so it binds large fragments too weakly. A star marks what is adsorbed. Each fragment is alone in its cell on a clean face, where a film that grows is crowded and rough. Energies are electronic, with no zero-point energy unless they say so. The slab is Al48Ru36, with its lowest 48 atoms held, in a cell of 1.07 nm² by 27.5 Å, with a dipole correction. Its k-mesh is 2×2 shifted for structures and 3×3 for energies, which are extrapolated from a Gaussian smearing of 0.2 eV. Each energy had a search for lower electronic states. rev-vdW-DF2's also tested for a magnet, and the other methods have spin only where it found one. Wavenumbers are with the slab held still, so by the reduced mass the stretch of a bond to one of its atoms is too low, by up to about half where that atom is much the lighter. Reactants and products are each at their lowest found, and apart, from runs that aren't among those timed here. Atoms count as bonded within 1.22 times the sum of their covalent radii plus 0.1 Å, and hollows of different stacking aren't told apart.", "search": "The learned potential PET-MAD began 18 scans and 40 guesses with the bonds half made, and refined the lowest, which it also tried at 24 other places. Another learned potential climbed from 32 copies of the lowest tops. DFT tried 3 of the lowest paths, and a lower one may exist. Moves between sites and conformers are taken to be faster than the step. One calculator jumped between all these structures, which is the likely cause of any warning on its trajectory's energy.", "known_errors": ["Against 15 barriers of small molecules on Ru, Rh, Ir and NiAl, derived from measurements (three are those of functionals that match molecular beams, one of them RPBE), the mean absolute error was 0.41 eV (46% of the mean size) in rev-vdW-DF2, 0.50 (55%) in r²SCAN+rVV10, 0.35 (39%) in optB88-vdW and 0.16 (18%) in RPBE. On average rev-vdW-DF2 put the 7 from the gas 0.56 eV (77%) too low, the 5 splittings on the surface 0.29 eV (31%) too low and the 3 recombinations 0.28 eV (22%) too high. In rev-vdW-DF2, 29 differences between them of over 0.2 eV (0.87 on average) were 58% off, and 86% had the right sign. So rev-vdW-DF2 missed our pass mark (0.2 eV and 25%, with differences under 50% off and 85% right in sign). RPBE met it. Trends between faces are barely tested. No measured case had a halogen, a precursor or a large ligand, or was on Mo or a silicide.", "In all 26 whole reactions that were checked against tabulated enthalpies (of metal halides, carbonyls and RuO₄), all four methods put the way from the gaseous precursor to the film too far uphill, by a mean 1.6 to 1.9 eV a molecule (47% to 57% of the mean size). Their spread doesn't show this error, and how it's shared among the steps is unknown.", "A random 162 steps were searched again on PET-MAD alone, about three times as hard and from another seed. In rev-vdW-DF2 its top was over 0.1 eV lower (about 14% of a typical barrier) in 24, and that much higher in 11. Only 10 of the lower ones were converged saddles that lead to the products, and those were at most 0.5 eV lower.", "As a test of the program alone, VASP made r²SCAN+rVV10 single points on the same structures for 1099 steps of smaller fragments without spin. Its barriers differed from our DFT code's by a mean 0.004 eV (0.6% of their mean size), and by at most 0.03."], "outcome": "The top is a saddle that was converged on DFT's forces, with a negative curvature along its mode. DFT relaxations from its two sides gave the structures before and after it. Those could stop at 0.05 eV/Å, so either may be a shelf and no true minimum.", "top_above_the_reactants_eV": {"rev-vdW-DF2": 1.35, "r²SCAN+rVV10": 1.32, "optB88-vdW": 1.42, "RPBE": 1.27, "range": "0.15 eV, 11% of their mean size (0.10 eV without RPBE)"}, "reaction_energy_eV": {"rev-vdW-DF2": -0.28, "r²SCAN+rVV10": -0.34, "optB88-vdW": -0.26, "RPBE": -0.53, "range": "0.27 eV, 77% of their mean size (0.08 eV without RPBE)", "signs": "agree"}, "rates": {"about": "By transition-state theory, at kT/h over the highest in free energy of the top and the two sides, with no tunnelling, diffusion or count of equivalent paths. Where two fragments meet, a constant is per site, and is to be multiplied by both coverages. The adsorbate's atoms vibrate harmonically on a rigid slab, with imaginary modes and those under 50 cm⁻¹ raised to that, which understates the entropy of what is loosely bound.", "°C": [200, 300, 400], "forward": {"rev-vdW-DF2_zero_point_change_to_the_top_eV": -0.01, "rev-vdW-DF2_prefactor_over_the_top_at_300_°C_per_s": "1.9e+13", "log10_rate_constant_per_s": {"rev-vdW-DF2": [-1.0, 1.5, 3.3], "r²SCAN+rVV10": [-0.7, 1.8, 3.5], "optB88-vdW": [-1.8, 0.9, 2.8], "RPBE": [-0.2, 2.2, 3.9], "range": [1.6, 1.3, 1.1], "range_without_RPBE": [1.1, 0.9, 0.7]}}, "backward": {"rev-vdW-DF2_zero_point_change_to_the_top_eV": -0.16, "rev-vdW-DF2_prefactor_over_the_top_at_300_°C_per_s": "2.6e+11", "log10_rate_constant_per_s": {"rev-vdW-DF2": [-4.3, -1.5, 0.4], "r²SCAN+rVV10": [-4.6, -1.8, 0.2], "optB88-vdW": [-4.9, -2.0, 0.0], "RPBE": [-6.1, -3.1, -0.9], "range": [1.8, 1.6, 1.3], "range_without_RPBE": [0.6, 0.5, 0.4]}}}, "in_rev-vdW-DF2": {"apart": {"Al(C2H5)*": "Al to 4 Al and 1 Ru; C to 1 Al", "H*": "H to 1 Al", "Al*": "Al to 4 Al", "C2H6*": "no bond to the slab"}, "along_the_path": {"before": {"eV_against_the_top_on_the_structures_mesh": -1.91, "parting_Al1–C2_Å": 2.02, "forming_C2–H9_Å": 2.94, "bonded": "Al to 4 Al and 1 Ru; H to 1 Al"}, "top": {"eV_against_the_top_on_the_structures_mesh": 0.0, "parting_Al1–C2_Å": 2.38, "forming_C2–H9_Å": 1.51, "bonded": "Al to 4 Al; H to 1 Al"}, "after": {"eV_against_the_top_on_the_structures_mesh": -1.68, "parting_Al1–C2_Å": 4.71, "forming_C2–H9_Å": 1.1, "bonded": "Al to 4 Al"}}, "at_the_top": {"bonds_to_the_slab_Å": {"Al1–Al(s)": [2.64, 2.75, 2.84, 3.04], "H9–Al(s)": [2.01]}, "own_bonds_Å": {"Al1–C2": 2.38, "C2–H3": 1.1, "C2–H4": 1.1, "C2–C5": 1.52, "C5–H6": 1.1, "C5–H7": 1.1, "C5–H8": 1.1, "Al1–H9": 1.77}, "bader_charge_e": -0.61, "bader_charges_e": {"Al1": 0.2, "C2": -0.29, "H3": 0.02, "H4": 0.0, "C5": 0.03, "H6": -0.01, "H7": -0.01, "H8": 0.0, "H9": -0.56}, "work_function_eV": {"clean": 3.36, "with_it": 3.52}, "largest_move_of_a_slab_atom_Å": 0.14, "wavenumbers_cm-1": "1362i 46 56 92 125 137 173 189 232 329 675 751 872 955 1006 1084 1192 1358 1379 1433 1439 1456 2926 2938 2982 2989 3002", "structure_Å": "Al1 0.00 0.00 1.93; C2 1.83 -0.91 3.15; H3 1.91 0.07 3.64; H4 2.78 -1.13 2.65; C5 1.39 -2.00 4.12; H6 0.40 -1.78 4.55; H7 1.32 -2.98 3.61; H8 2.11 -2.10 4.95; H9 1.05 -1.42 1.97; Al(s) 0.62 -2.11 0.13; Al(s) -0.13 2.03 0.08; Al(s) 2.31 0.41 0.01; Al(s) -1.84 -0.49 0.11"}}, "notes_on_the_results": {"doubts": ["The minimum just before the top, with the reactants side by side, lies 0.57 eV below them apart, so the barrier from there is that much higher."]}, "run_times": ["a search for a fragment's poses with the learned potential PET-MAD (92 atoms): 488 s on 16 vCPUs (AMD EPYC).", "a search for a step's saddles with the learned potential PET-MAD (93 atoms): 1,382 s on 16 vCPUs (AMD EPYC).", "rev-vdW-DF2 search for a saddle and its ends in our DFT code, with the learned potential PET-MAD choosing the steps, 2 runs (93 atoms): 729 to 1,107 s each on 16 vCPUs (AMD EPYC).", "rev-vdW-DF2 relaxation of a slab in our DFT code (84 atoms): 28 s on 16 vCPUs (AMD EPYC).", "rev-vdW-DF2 single point on a slab in our DFT code, with a search for lower electronic states, 3 runs (84 to 93 atoms): 16 to 370 s each on 16 vCPUs (AMD EPYC).", "r²SCAN+rVV10 single point on a slab in our DFT code, with a search for lower electronic states, 2 runs (84 to 93 atoms): 105 to 164 s each on 16 vCPUs (AMD EPYC).", "optB88-vdW single point on a slab in our DFT code, with a search for lower electronic states, 2 runs (84 to 93 atoms): 30 to 74 s each on 16 vCPUs (AMD EPYC).", "RPBE single point on a slab in our DFT code, with a search for lower electronic states, 2 runs (84 to 93 atoms): 25 to 49 s each on 16 vCPUs (AMD EPYC).", "searches for saddles and their ends with a learned potential, and not DFT (93 atoms): 22 s on one shared H100.", "rev-vdW-DF2 force constants of an adsorbate by finite differences in our DFT code, 2 runs (93 atoms): 392 to 529 s each on 16 vCPUs (AMD EPYC)."]}